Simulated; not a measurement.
{"formula": "NaCl", "space_group": "Fm-3m", "property": "the elastic constants, and the bulk, shear and Young's moduli", "method": {"name": "small strains, starting from the crystal as relaxed in r²SCAN+rVV10", "program": "our DFT code", "run_in": "r²SCAN+rVV10", "as_run": ["Our DFT code strained the relaxed crystal, in r²SCAN+rVV10."], "in_general": "The cell is strained slightly along each independent direction, its atoms are relaxed, and the elastic constants are read from the stresses, in the ground state's own method and magnetic order. The moduli are Hill's means for a dense polycrystal at 0 K. They say how a perfect crystal gives at first, and nothing of when it yields or breaks. Our DFT code, VASP or ABINIT gives the forces and stresses, and our own scripts fit the constants to them. Outside our DFT code they also relax the atoms, and they correct VASP's stress for its cutoff."}, "notes": ["Our DFT code strained the relaxed crystal, in r²SCAN+rVV10."], "structure": {"cell": {"a": 5.567}, "sites": [["Na", "4a", 0, 0, 0], ["Cl", "4b", 0.5, 0.5, 0.5]], "relaxed_in": "r²SCAN+rVV10", "starting_structure": "a measured one from the Crystallography Open Database"}, "values": {"bulk_modulus_in_GPa": 29, "shear_modulus_in_GPa": 18, "Young's_modulus_in_GPa": 45}, "notes_on_the_results": {"notes": ["Elastic constants in GPa (atoms relaxed under strains of about 1%): C₁₁ = 65.6, C₁₂ = 11.4, C₄₄ = 13.8.", "A polycrystal, by Hill's mean: bulk modulus 29.5 GPa, shear modulus 18.1 GPa, Young's modulus 45.1 GPa, Poisson's ratio 0.25."]}, "run_times": {"this_calculation": ["Our DFT code, r²SCAN+rVV10 relaxation in a fixed cell for the elastic constants, 2 runs (2 atoms, 432 k-points, 1 step): 3 s each on 4 vCPUs (Intel Xeon)."]}}